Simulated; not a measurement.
{"material": "amorphous Ge₂₀Te₅₀Se₂₅S₅", "nominal_atomic_percent": {"Ge": 20.0, "S": 5.0, "Se": 25.0, "Te": 50.0}, "how_its_cells_were_made": "A learned potential (a NEP) cooled 6 melts of about 100 atoms (starting temperature 1200 K) at 0.7 K/ps, under 0.3 GPa, and another, PET-MAD, annealed them. VASP, in r²SCAN+rVV10 without spin, then relaxed each glass's atoms and volume at 0 K. The melts were cooled under a load, which was chosen to bring six trial glasses near their measured densities. So fast a quench leaves more disorder than a real glass has, and the composition may really crystallise or unmix.", "cell": "Number 4 of 6. One cell's values scatter about the glass's.", "atoms_in_the_cell": {"Ge": 20, "S": 5, "Se": 25, "Te": 50}, "structure": {"method": "A learned potential's quench, last relaxed in r²SCAN+rVV10 by our DFT code.", "cubic_cell_side_angstrom": 14.976, "positions_angstrom": {"Ge": [[0.95, 1.26, 5.35], [8.08, 14.66, 14.72], [9.29, 12.1, 12.4], [6.76, 2.5, 7.58], [14.45, 2.67, 12.61], [6.75, 3.97, 4.48], [3.73, 3.51, 14.05], [14.48, 14.55, 13.98], [5.17, 12.57, 13.76], [7.35, 3.1, 14.06], [5.24, 11.56, 6.41], [12.14, 5.22, 11.9], [4.96, 14.26, 7.86], [8.81, 6.08, 3.48], [13.18, 2.93, 3.97], [2.16, 12.33, 13.28], [10.19, 13.08, 9.16], [9.48, 2.52, 11.05], [10.55, 7.82, 0.41], [11.84, 5.21, 1.93]], "S": [[0.26, 1.64, 14.42], [10.33, 5.48, 0.34], [14.28, 0.96, 3.83], [12.26, 3.02, 1.93], [13.32, 4.33, 13.57]], "Se": [[7.46, 1.88, 5.42], [12.36, 7.51, 12.57], [7.58, 5.97, 5.51], [12.39, 12.62, 9.79], [7.14, 14.76, 1.91], [6.94, 2.6, 11.74], [3.98, 12.05, 11.77], [8.99, 13.99, 11.0], [11.11, 5.98, 4.08], [2.08, 4.17, 0.7], [0.17, 13.44, 1.01], [6.54, 0.63, 9.05], [8.03, 4.08, 2.47], [9.52, 12.76, 14.7], [3.33, 13.43, 0.06], [6.34, 9.69, 5.71], [9.74, 14.77, 7.5], [9.84, 4.83, 11.92], [13.87, 6.36, 1.44], [7.49, 10.58, 12.11], [0.59, 13.61, 12.07], [5.93, 13.72, 5.72], [6.43, 14.44, 13.02], [4.86, 12.04, 8.72], [9.31, 1.73, 14.36]], "Te": [[0.65, 14.52, 7.31], [11.52, 11.43, 6.16], [11.88, 6.09, 7.89], [10.08, 9.93, 4.2], [12.32, 8.73, 8.44], [1.43, 3.55, 11.07], [14.65, 8.9, 6.79], [0.16, 9.62, 10.93], [11.45, 2.65, 5.86], [8.75, 11.26, 7.88], [2.44, 8.88, 5.0], [5.16, 7.32, 1.7], [6.56, 5.06, 10.42], [2.51, 6.67, 8.92], [6.26, 8.02, 9.62], [2.83, 0.67, 8.5], [8.17, 11.87, 4.07], [12.4, 10.18, 0.91], [8.85, 8.6, 8.69], [4.4, 8.21, 7.35], [14.95, 4.85, 4.18], [13.0, 1.07, 11.15], [2.61, 11.52, 5.78], [4.82, 4.26, 7.49], [1.42, 9.93, 14.04], [2.53, 13.14, 3.47], [0.83, 3.6, 6.5], [4.79, 5.72, 12.91], [11.75, 14.77, 5.88], [13.94, 11.1, 4.85], [12.0, 14.66, 13.32], [6.29, 10.36, 14.51], [0.87, 10.77, 8.61], [8.34, 8.25, 2.07], [4.13, 4.0, 4.8], [2.41, 7.99, 11.31], [13.41, 4.69, 9.67], [12.9, 12.7, 1.95], [3.28, 0.75, 4.24], [3.28, 1.84, 12.11], [11.42, 10.8, 11.57], [13.69, 8.56, 2.87], [7.05, 5.73, 14.45], [9.93, 8.37, 12.78], [1.94, 9.94, 1.75], [8.64, 3.93, 8.7], [9.31, 14.31, 3.27], [2.41, 6.7, 0.96], [4.7, 10.09, 2.18], [5.4, 2.31, 0.64]]}}, "density": {"method": "The volume that VASP's r²SCAN+rVV10 gave after the learned potential's quench.", "known_error": "It was about 4% under the measured density in 32 chalcogenide glasses and films.", "g_per_cm3": 4.93}, "thermal_conductivity": {"method": "Calculated by the harmonic theory of Allen and Feldman, in r²SCAN+rVV10 without spin, by our plane-wave PAW DFT code. That relaxed the cell's atoms again at its volume, to 0.003 eV/Å, and found its force constants by perturbation theory, at 300 eV and Γ. They were interpolated to 4×4×4 wavevectors. The long-ranged forces of the Born charges are left out in this cell, and the levels there are smeared by 0.05 eV. A mode's diffusivity sums its couplings to the others by the heat flux, and we gave that sum's delta function a Gaussian's standard deviation of 0.32 meV, which is four spacings of the lower half of the modes. The modes have Bose–Einstein statistics, and the structure is frozen at every temperature. Anharmonicity, the long free paths of sound waves, any electrons' heat and a film's interfaces are left out.", "known_error": "It usually reads low, and it failed its check on changes. For about 35 chalcogenide glasses and films at room temperature, it gave a median of about 0.75 of the measured value, and 0.6 to 1.15 for eight in ten. Most bulk selenides read about 0.7, as did Ge₂Sb₂Te₅, the best-measured film, while one laboratory's films and two Te-rich glasses mostly read high. It followed the changes among bulk Ge–Ga–Se glasses, but among like tellurides it did worse than assuming none. Other temperatures are unchecked, and many such glasses soften or crystallise below 600 K.", "at_300_k_w_per_m_k": 0.121, "along_x_y_and_z_at_300_k_w_per_m_k": [0.127, 0.126, 0.109], "by_temperature_w_per_m_k": {"100 K": 0.114, "150 K": 0.118, "200 K": 0.12, "250 K": 0.121, "300 K": 0.121, "400 K": 0.121, "500 K": 0.122, "600 K": 0.122}, "notes_on_the_results": {"cautions": ["Its response to a field was very uneven, or off by over 10% by the program's estimate, so it was run again without the field."]}}, "run_times": ["r²SCAN+rVV10 relaxation, perturbation theory with a field and Allen–Feldman sums in our DFT code (100 atoms): 2,797 s on 16 vCPUs (AMD EPYC).", "r²SCAN+rVV10 relaxation, perturbation theory and Allen–Feldman sums in our DFT code (100 atoms): 3,450 s on 16 vCPUs (AMD EPYC)."]}